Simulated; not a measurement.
{"step": "Ni(Cp)* → Ni* + (Cp)*", "covered_by": "Ni(Cp)*, 4 in the cell, or 2.4 a nm²", "abbreviations": {"Cp": "cyclopentadienyl, C5H5"}, "face": "NiAl(110)", "about": "Part of a network of reactions for the thermal atomic layer deposition of NiAl on itself. The slab was cut from the crystal at rev-vdW-DF2's lattice (a = 2.881 Å), and is 6.2 Å thick, with its lowest 50% of atoms held and Al and Ni outermost. In rev-vdW-DF2 it had the lowest surface energy of 8 endings of 5 low-index faces that aren't polar, each in its smallest cell, at chemical potentials midway between those of the film's equilibria with its two neighbouring solids. In rev-vdW-DF2's tests of this slab with Cl, CO and an adatom, a finer k-mesh than the energies' moved an energy of adsorption by up to 0.02 eV (1.2%), a wider cell (where the site was the same) by 0.01 eV (1.1%), and more held layers by 0.04 eV (2.9%), where the percentages are of those energies' mean size.", "method": "Plane-wave PAW DFT in our DFT code. rev-vdW-DF2 made the structures and vibrations, from starts that learned potentials proposed, and r²SCAN+rVV10, optB88-vdW and RPBE are single points on those structures. optB88-vdW is close kin to rev-vdW-DF2, so their agreement shows little. RPBE has no dispersion, so it binds large fragments too weakly, to the slab and to each other. A star marks what is adsorbed. Energies are electronic, with no zero-point energy unless they say so. PET-MAD ran with D3 dispersion. The slab is Al56Ni56, with its lowest 56 atoms held, in a cell of 1.64 nm² by 25 Å, with a dipole correction. Its k-mesh is 2×2 shifted for structures and 3×3 for energies, which are extrapolated from a Gaussian smearing of 0.2 eV. Each energy had a search for lower electronic states. rev-vdW-DF2's also tested for a magnet, and the other methods have spin only where it found one. In a bond or a structure the slab's atoms are marked (s) and the layer's (l), and z is from the slab's highest atom under the layer alone. Atoms count as bonded within 1.22 times the sum of their covalent radii plus 0.1 Å, and hollows of different stacking aren't told apart. Wavenumbers are with the slab held still, so by the reduced mass the stretch of a bond to one of its atoms is too low, by up to about half where that atom is much the lighter. The layer is held still too, so the stretch of a heavy atom's bond to one of its light atoms can be several times too low. The layer's copies are spectators, and whatever the equation names is added to them. Every structure has that same count, which stay whole on the slab but are arranged anew, and its energy is taken against the layer alone, as its own search arranged it, which needn't be the lowest way. What is added can squeeze the spectators into the rest of a small cell, which can cost more than on a wide face at this coverage. Only a metal atom that is added, bare or in a complex, may bond to spectators, and not if one of its ligands is their like. Any other bond to one counts as another species, and so as another step. Whether such a layer would form, or last at a process's temperature, isn't tested here. Each reactant and product is at its lowest found, in a cell of its own with the whole layer.", "the_layer_alone_in_rev-vdW-DF2": {"copies_by_their_bonds": {"Ni to 2 Al and 2 Ni": 4}}, "search": "The learned potential PET-MAD began 64 scans, tried tops in 128 further arrangements of the spectators, and refined the lowest. DFT tried 1 of its lowest paths, and a lower one may exist. Moves between sites, of the spectators too, are taken to be faster than the step.", "known_errors": ["Against 15 barriers of small molecules on Ru, Rh, Ir and NiAl, derived from measurements (three are those of functionals that match molecular beams, one of them RPBE), the mean absolute error was 0.41 eV (46% of the mean size) in rev-vdW-DF2, 0.50 (55%) in r²SCAN+rVV10, 0.35 (39%) in optB88-vdW and 0.16 (18%) in RPBE. On average rev-vdW-DF2 put the 7 from the gas 0.56 eV (77%) too low, the 5 splittings on the surface 0.29 eV (31%) too low and the 3 recombinations 0.28 eV (22%) too high. In rev-vdW-DF2, 29 differences between them of over 0.2 eV (0.87 on average) were 58% off, and 86% had the right sign. So rev-vdW-DF2 missed our pass mark (0.2 eV and 25%, with differences under 50% off and 85% right in sign). RPBE met it. Trends between faces are barely tested. No measured case had a halogen, a precursor or a large ligand, or was on Mo or a silicide.", "In all 26 whole reactions that were checked against tabulated enthalpies (of metal halides, carbonyls and RuO₄), all four methods put the way from the gaseous precursor to the film too far uphill, by a mean 1.6 to 1.9 eV a molecule (47% to 57% of the mean size). Their spread doesn't show this error, and how it's shared among the steps is unknown.", "That check is of clean faces. Among spectators only two values were checked, water's binding among O on Ru and CO's barrier to burning among O on Rh (with 0.44 of a layer, against the measured 0.5), and the mean absolute error was 0.18 eV (20% of the mean size) in rev-vdW-DF2, 0.33 (37%) in r²SCAN+rVV10, 0.18 (21%) in optB88-vdW and 0.27 (30%) in RPBE. These are too few for a pass.", "A lower arrangement may exist. A fragment that is no step's reactant has seldom had such a start.", "Of 161 random states and tops on covered faces, a search twice as long from another seed found one lower by over 0.1 eV for 29 (18%), by 1.12 eV at most, and only a higher one for 25. It found one for 1 of the 2 that had none.", "In 14 random cases with no spin in the narrower cells, VASP's r²SCAN+rVV10 gave the saddles' heights over their two ends within 0.008 eV of this program's on average (1.0% of their mean size), and 0.04 eV at worst."], "outcome": "The top is a saddle that was converged on DFT's forces, with a negative curvature along its mode. DFT relaxations from its two sides gave the structures before and after it. Those could stop at 0.05 eV/Å, so either may be a shelf and no true minimum. It's the highest point of a path of several stages, not all of which DFT followed. The reactants are still whole on both sides of this saddle, so it only changes how they're bound. ", "top_above_the_reactants_eV": {"covered": {"rev-vdW-DF2": 1.45, "r²SCAN+rVV10": 1.62, "optB88-vdW": 1.41, "RPBE": 1.33, "range": "0.29 eV, 20% of their mean size (0.21 eV without RPBE)"}, "clean": {"rev-vdW-DF2": 1.74, "r²SCAN+rVV10": 1.93, "optB88-vdW": 1.74, "RPBE": 2.07}}, "top_above_the_products_eV": {"covered": {"rev-vdW-DF2": 0.71, "r²SCAN+rVV10": 0.85, "optB88-vdW": 0.54, "RPBE": 0.26, "range": "0.59 eV, 100% of their mean size (0.31 eV without RPBE)"}, "clean": {"rev-vdW-DF2": 0.35, "r²SCAN+rVV10": 0.45, "optB88-vdW": 0.27, "RPBE": 0.27}}, "reaction_energy_eV": {"covered": {"rev-vdW-DF2": 0.74, "r²SCAN+rVV10": 0.77, "optB88-vdW": 0.87, "RPBE": 1.07, "range": "0.33 eV, 38% of their mean size (0.13 eV without RPBE)", "signs": "agree"}, "clean": {"rev-vdW-DF2": 1.39, "r²SCAN+rVV10": 1.48, "optB88-vdW": 1.47, "RPBE": 1.8}}, "rates": {"about": "By transition-state theory, at kT/h over the highest in free energy of the top and the two sides, with no tunnelling, diffusion or count of equivalent paths. Where two fragments meet, a constant is per site, and is to be multiplied by both coverages. The adsorbate's atoms vibrate harmonically on a rigid slab, with imaginary modes and those under 50 cm⁻¹ raised to that, which understates the entropy of what is loosely bound. They leave out the layer's own vibrations and the entropy of its arrangements.", "°C": [200, 300, 400], "forward": {"rev-vdW-DF2_zero_point_change_to_the_top_eV": -0.08, "rev-vdW-DF2_prefactor_over_the_top_at_300_°C_per_s": "8.7e+12", "log10_rate_constant_per_s": {"rev-vdW-DF2": [-1.8, 0.9, 2.7], "r²SCAN+rVV10": [-3.5, -0.6, 1.5], "optB88-vdW": [-1.3, 1.2, 3.0], "RPBE": [-0.4, 1.9, 3.6], "range": [3.1, 2.5, 2.1], "range_without_RPBE": [2.2, 1.8, 1.5]}}, "backward": {"rev-vdW-DF2_zero_point_change_to_the_top_eV": -0.01, "rev-vdW-DF2_prefactor_over_the_top_at_300_°C_per_s": "1.5e+13", "log10_rate_constant_per_s": {"rev-vdW-DF2": [5.6, 7.0, 7.9], "r²SCAN+rVV10": [4.2, 5.8, 6.9], "optB88-vdW": [7.5, 8.5, 9.2], "RPBE": [10.5, 11.0, 11.4], "range": [6.3, 5.2, 4.5], "range_without_RPBE": [3.3, 2.7, 2.3]}}}, "in_rev-vdW-DF2": {"apart": {"Ni(Cp)*": "Ni to 2 Al and 2 Ni", "Ni*": "Ni to 2 Al and 2 Ni; Ni to a spectator's C; Ni to a spectator's Ni", "(Cp)*": "C to 1 Ni (×3); C to 1 Al and 1 Ni; C to 1 Al"}, "along_the_path": {"before": {"eV_against_the_top_on_the_structures_mesh": -0.83, "parting_Ni1–C10_Å": 2.25, "bonded": "Ni to 2 Al and 2 Ni; Ni to a spectator's Ni"}, "top": {"eV_against_the_top_on_the_structures_mesh": 0.0, "parting_Ni1–C10_Å": 2.09, "bonded": "Ni to 2 Al and 1 Ni; C to 1 Ni; Ni to a spectator's Ni"}, "after": {"eV_against_the_top_on_the_structures_mesh": -0.31, "parting_Ni1–C10_Å": 2.09, "bonded": "Ni to 2 Al and 2 Ni; C to 1 Ni; C to 1 Al and 1 Ni; Ni to a spectator's Ni"}}, "at_the_top": {"bonds_to_the_slab_Å": {"Ni1–Al(s)": [2.32, 2.46], "Ni1–Ni(s)": [2.43], "C6–Ni(s)": [2.22]}, "own_bonds_Å": {"Ni1–C2": 2.18, "C2–C4": 1.41, "C4–C6": 1.43, "C6–C8": 1.44, "Ni1–C10": 2.09, "C2–C10": 1.45, "C8–C10": 1.41}, "bader_charge_e": -0.83, "bader_charges_e": {"Ni1": -0.41, "C2": -0.11, "C4": -0.1, "C6": -0.16, "C8": -0.08, "C10": -0.15}, "work_function_eV": {"the_layer_alone": 4.28, "with_it": 4.19}, "wavenumbers_cm-1": "69 89 116 119 127 163 170 191 290 569 578 674 687 717 789 800 819 834 978 990 1042 1048 1088 1232 1311 1324 1390 1395 3081 3090 3094 3114 3149", "to_the_nearest_spectators_Å": ["Ni1–Ni(l) 2.50", "H7–H(l) 2.06", "H11–H(l) 2.20"], "structure_Å": "Ni1 0.00 0.00 1.59; C2 -1.06 -1.14 3.12; H3 -0.30 -1.71 3.65; C4 -2.16 -1.71 2.46; H5 -2.32 -2.78 2.34; C6 -3.06 -0.67 2.06; H7 -4.13 -0.84 1.92; C8 -2.50 0.56 2.55; H9 -3.00 1.53 2.53; C10 -1.28 0.29 3.21; H11 -0.75 0.99 3.85; Al(s) 1.68 0.43 -0.15; Al(s) -0.56 -1.38 -0.19; Ni(s) -0.65 1.31 -0.35; Ni(s) -2.96 -0.50 -0.15; Ni(l) 2.36 -0.83 1.68; H(l) -5.38 -0.94 3.55; H(l) -1.05 3.01 3.03"}}, "notes": ["Some of the clean face's values are from a cell of another width."], "doubts": ["Some of these results are doubtful; see the notes after them."], "notes_on_the_results": {"doubts": ["On a rigid slab the saddle has no imaginary mode, so its lowest one is left out of the rates."]}, "run_times": ["a search for a fragment's layers with the learned potential PET-MAD (200 atoms): 2,827 s on 16 vCPUs (AMD EPYC).", "anneals by molecular dynamics, and relaxations with a learned potential, and not DFT (156 atoms): 114 s on one shared H100.", "relaxations with a learned potential, and not DFT (156 atoms): 2 s on one shared H100.", "rev-vdW-DF2 relaxation of a slab in our DFT code, 4 runs (156 atoms): 275 to 554 s each on 16 vCPUs (AMD EPYC).", "rev-vdW-DF2 single point on a slab in our DFT code, with a search for lower electronic states, 3 runs (156 to 167 atoms): 50 to 519 s each on 16 vCPUs (AMD EPYC).", "a search for a fragment's poses with the learned potential PET-MAD (123 atoms): 615 s on 16 vCPUs (Intel Xeon).", "a search for a step's saddles with the learned potential PET-MAD, 2 runs (123 to 167 atoms): 3,289 to 12,279 s each on 16 vCPUs (AMD EPYC, Intel Xeon).", "a search for a fragment's poses among spectators with the learned potential PET-MAD (167 atoms): 927 s on 16 vCPUs (Intel Xeon).", "rev-vdW-DF2 search for a saddle and its ends in our DFT code, with the learned potential PET-MAD choosing the steps (167 atoms): 15,526 s on 16 vCPUs (Intel Xeon).", "r²SCAN+rVV10 single point on a slab in our DFT code, with a search for lower electronic states, 2 runs (156 to 167 atoms): 227 to 267 s each on 16 vCPUs (AMD EPYC).", "optB88-vdW single point on a slab in our DFT code, with a search for lower electronic states, 2 runs (156 to 167 atoms): 81 to 405 s each on 16 vCPUs (AMD EPYC, Intel Xeon).", "RPBE single point on a slab in our DFT code, with a search for lower electronic states, 2 runs (156 to 167 atoms): 73 to 118 s each on 16 vCPUs (AMD EPYC, Intel Xeon).", "rev-vdW-DF2 force constants of an adsorbate by finite differences in our DFT code, 2 runs (167 atoms): 1,172 to 2,918 s each on 16 vCPUs (AMD EPYC, Intel Xeon)."]}